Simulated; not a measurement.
{"formula": "Ca2NiIr3Ga4", "space_group": "P-4m2", "property": "optical response and colour of a metal", "method": {"name": "r²SCAN", "program": "dft", "known_error": "In our tests on 21 metals, its reflectance near 633 nm missed the measured one by 4 percentage points in the median, but by 19 to 28 in copper, TiN and AuAl₂, and in an earlier test by 38 in VN."}, "notes": ["The spectrum is that of independent particles, without local fields or spin–orbit coupling. The free electrons' damping isn't calculated, but taken as 0.1 eV. The transitions between bands are smeared by 0.1 eV, and their lifetimes, which would smooth peaks and dips, are left out.", "A reflectance is a flat surface's at normal incidence, and the colour is that of its mirror reflection in daylight. They and ε are means over polarisations. The film is free-standing and has that mean ε, and the sunlight is AM1.5G. The sphere is far smaller than the wavelength, and a value for a range is a mean over photon energy.", "The lowest plasmon is taken as the first energy at which ε₁ rises through zero with an ε₂ under 2, or under 5 if that zero is sharp. The strongest peak of energy loss can lie far higher. Over 8 eV ε₁ often grazes zero, so the plasmon can be many eV wide, and another zero could have counted. Its energy hasn't been tested against measurement."], "values": {"unscreened_plasma_energy_of_free_electrons_eV": 4.04, "least_unscreened_plasma_energy_over_polarisations_eV": 3.36, "polarisation_of_plasmon_and_onset": "across c", "lowest_plasmon_eV": 14.14, "interband_onset_eV": null, "reflectance_percent": {"450 nm": 56, "550 nm": 61, "633 nm": 64, "650 nm": 64}, "permittivity_at_633_nm": {"ε1": -8.6, "ε2": 23}, "interband_ε2": {"0.5 eV": 58, "0.75 eV": 58, "1 eV": 43, "1.25 eV": 34, "1.5 eV": 28, "2 eV": 22, "3 eV": 11, "5 eV": 4.7}, "plasmonic_quality_−ε1/ε2_at_633_nm": 0.38, "colour_CIELAB": {"L*": 83, "a*": 0, "b*": 5, "C*": 5}, "sunlight_absorbed_by_an_opaque_piece_percent": 36, "daylight_through_a_10_nm_film_percent": 24, "width_of_hyperbolic_range_eV": 0.0, "absorption_of_a_small_sphere_in_water_um2_per_um3": {"400 to 700 nm": 18, "700 to 1350 nm": 4.5}, "mean_interband_ε2_from_800_to_2500_nm": 44}, "structure": {"cell": {"a": 4.126, "c": 10.403}, "sites": [["Ca", "2g", 0, 0.5, 0.2458], ["Ni", "1a", 0, 0, 0], ["Ir", "1b", 0.5, 0.5, 0], ["Ir", "2g", 0, 0.5, 0.6365], ["Ga", "1c", 0.5, 0.5, 0.5], ["Ga", "1d", 0, 0, 0.5], ["Ga", "2g", 0, 0.5, 0.8746]], "relaxed_in": "r²SCAN", "starting_structure": "a calculated one from the Alexandria database"}, "ground_state": {"method": "r²SCAN", "program": "dft", "energy_above_hull_meV_per_atom": 3, "magnetic_order": "none"}, "notes_on_the_results": {"notes": ["The free electrons' plasma energy is 4.04 eV (4.3 across c and 3.4 along c). The plasmon is given for light polarised across c, where the crystal conducts best. That polarisation's ε₁ first rises through zero at 4.94 eV, but with an ε₂ of 3.8 that is too damped to count as a plasmon. With such a loss a zero counts only if its width is under a fifth of its energy, and this one's width is 2.15 eV. The lowest zero that is sharp, or has little loss, is the plasmon at 14.14 eV.", "For light polarised across c, the ε₂ of the transitions between bands is already over 1 at 0.3 eV, the lowest energy that is looked at, so no onset is given. A clear window, in which it stays under 1 just above the plasmon, is looked for only where the plasmon lies under 5 eV.", "Between 0.5 and 5 eV, a small sphere of it in water absorbs with its most prominent peak at 4.51 eV, where its cross-section for each volume is 86 μm² per μm³ and ε is −1.4 + 4.5i for the polarisation that absorbs most. The sphere's plasmon needs ε₁ near −3.5 and a small ε₂.", "From 4.94 eV to 6.24 eV, ε₁ is negative for one polarisation and positive for another, and that is the widest of several such stretches. But to count as hyperbolic it has to be larger in size than ε₂ in both, and no such range is 0.05 eV wide. Within that stretch it comes nearest at 5.81 eV, where ε is 1.1 + 4.4i across c and −0.93 + 3.7i along c."]}, "run_times": {"this_property": ["r²SCAN single point with independent-particle optics (10 atoms, 384 k-points, 192-point k-mesh for the optics, 157 bands, k·p interpolation between the k-points): 1.9 min on 4 vCPUs (AMD EPYC)."]}}